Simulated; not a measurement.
{"formula": "CsK5O", "space_group": "C2/c", "property": "Bader charges", "method": {"name": "r²SCAN, with Bader's analysis of the density", "program": "our DFT code", "known_error": "In our tests on over 100 crystals, our DFT code's and VASP's mean charges of an element differed by 0.01 e in the median, and by about 0.3 e at most, in perchlorates, where our DFT code's match a calculation with all the electrons."}, "notes": ["Sites are numbered by element in the order of the structure's list, and are given only where an element's atoms differ by 0.05 e or more.", "A Bader charge is not an oxidation state: in a salt it's usually smaller, and in an alloy it also counts how the atoms share the space.", "Our own script averages the atoms' charges, and gives any maximum of the density on a bond between two like atoms of a non-metal or metalloid to those atoms.", "Electrons between the atoms, as in an electride, count as an atom's unless the density has a maximum there."], "structure": {"cell": {"a": 10.878, "b": 21.021, "c": 8.647, "beta": 124.05}, "sites": [["Cs", "4e", 0, 0.0966, 0.25], ["K", "4e", 0, 0.9218, 0.25], ["K", "8f", 0.0504, 0.3007, 0.0305], ["K", "8f", 0.2176, 0.4965, 0.8039], ["O", "4a", 0, 0, 0]], "relaxed_in": "r²SCAN", "starting_structure": "a calculated one from the Alexandria database"}, "values": {"mean_charges_e": {"Cs": 0.58, "K": 0.19, "O": -1.51}, "charges_of_unlike_sites_e": {"K1": 0.68, "K2": -0.12, "K3": 0.24}, "mean_basin_volumes_Å3": {"Cs": 57.0, "K": 65.8, "O": 23.5}}, "ground_state": {"method": "r²SCAN", "program": "our DFT code", "energy_above_hull_meV_per_atom": 31, "magnetic_order": "none"}, "run_times": {"this_property": ["Our DFT code, r²SCAN single point with Bader charges (14 atoms, 120 k-points): 24 s on 16 vCPUs (Intel Xeon)."]}}